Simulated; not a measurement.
{"formula": "Zr3BSe2", "space_group": "Fddd", "property": "orbital make-up of the electronic states", "method": {"name": "r²SCAN, with Löwdin's projections of the states", "program": "our DFT code", "known_error": "In our tests on 61 crystals, our DFT code and VASP agreed within 0.05 eV on a centre and 1 point on a share nine times in ten, but another choice of orbitals often changes a share by 10 to 60% of itself, and typically moves a centre by 0.1 eV, or by 0.3 for an early metal's d and 0.7 for a metal's p."}, "notes": ["Our DFT code projects the states on free atoms' orbitals, made orthogonal by Löwdin's method, and our own script averages over energy, so counts and shares are approximate.", "A shell's centre is the mean energy of the middle 80% of its filled states, over all its element's atoms, and its marks are the means around their 10% and 90% points. Its count includes its share of the bonds, so a formally empty shell has one too.", "Energies are from the Fermi level, and states are counted down to −17 eV. A shell may have gaps between its marks, so its centre is a mean and needn't be a level. Weight in a distant band can pull a mark far out, and the centre too.", "Densities of states are of both spins, and are converged to about 5%, except beside narrow peaks and in dips. Those at the Fermi level are averaged over about 0.1 eV, so beside a steep edge they take in its tail.", "The rest of the states lies in shells that aren't named, such as most elements' outer s, or in no orbital, as between the atoms. Most metals' empty p shells aren't projected on, so their neighbours' counts and shares take in part of that weight.", "These states are calculated without spin–orbit coupling, which would split Se 4p."], "values": {"filled_shells": {"Zr 4d": {"electrons_per_atom": 3.0, "centre_eV": -2.96, "lower_mark_eV": -7.4, "upper_mark_eV": -0.5}, "B 2p": {"electrons_per_atom": 2.6, "centre_eV": -2.31, "lower_mark_eV": -3.8, "upper_mark_eV": -1.5}, "Se 4p": {"electrons_per_atom": 4.6, "centre_eV": -4.94, "lower_mark_eV": -6.4, "upper_mark_eV": -3.1}}, "states_at_the_fermi_level_per_eV_per_atom": 0.26, "mean_states_per_eV_per_atom_in_ranges_from_the_fermi_level": {"−1.5 to 0 eV": 0.33, "−0.3 to 0 eV": 0.35, "0 to 0.3 eV": 0.26, "0 to 1.5 eV": 0.48}, "shares_at_the_fermi_level_percent": {"Zr 4d": 89, "Se 4p": 5, "B 2p": 2, "the rest": 4}, "states_at_the_fermi_level_per_eV_per_atom_of_its_element": {"Zr 4d": 0.46, "B 2p": 0.037, "Se 4p": 0.037}}, "structure": {"origin_choice": 2, "cell": {"a": 7.632, "b": 10.615, "c": 22.206}, "sites": [["Zr", "16e", 0.3256, 0.125, 0.125], ["Zr", "32h", 0.1015, 0.3524, 0.217], ["B", "16g", 0.125, 0.125, 0.0413], ["Se", "16g", 0.125, 0.125, 0.3797], ["Se", "16g", 0.125, 0.125, 0.5455]], "relaxed_in": "r²SCAN", "starting_structure": "a calculated one from the Alexandria database"}, "ground_state": {"method": "r²SCAN", "program": "our DFT code", "energy_above_hull_meV_per_atom": 56, "magnetic_order": "none"}, "notes_on_the_results": {"notes": ["Within 1.5 eV of the Fermi level the density of states, per eV and atom and averaged over about 0.1 eV, is highest (0.86) at the upper end of that range. Within 1.5 eV of the Fermi level it is lowest (0.17) at −1.35 eV."]}, "run_times": {"this_property": ["Our DFT code, r²SCAN single point with density of states (24 atoms, 6×6×6 k-mesh, 11×11×11 k-mesh for the density of states): 4.6 min on 16 vCPUs (Intel Xeon)."]}}